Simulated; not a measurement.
{"formula": "LaYPt2Ga2", "space_group": "P-3m1", "property": "surface energy and work function", "of": {"face": "(0 0 0 1)", "terminations": ["PtGa, with Y at 1.64 Å beneath it as cut", "La, with PtGa at 2.06 Å beneath it as cut"]}, "method": {"name": "r²SCAN on a slab", "program": "dft", "known_error": "In our r²SCAN tests, work functions were 0.2 eV too low on average and up to 0.7 (37 faces of 16 crystals), and five elements' mean surface energies within 21% of measurement; compounds' are untested."}, "notes": ["The surface stress is rough: in our test on one face of a metal, it went from 0.8 to 1.9 N/m with the mesh and the thickness.", "The cut breaks 17.4 La–Ga (3.30 Å), 17.4 La–Pt (3.30 Å) and 5.8 La–Y (3.71 Å) bonds per nm², for the two new faces together.", "The slab's two sides differ, so its energy and stress are their means, and any pair of numbers is in the order of the terminations.", "The slab is bare and stoichiometric. A learned potential (PET-OMat) chose its cut and starting positions, from which r²SCAN relaxed it, with its middle held. A reconstruction may have been missed, and no other thickness was tried.", "The values leave out spin–orbit coupling."], "values": {"mean_surface_energy_J_per_m2": 1.16, "work_function_eV": [4.47, 2.86], "mean_tensile_surface_stress_averaged_over_directions_N_per_m": 1.0, "outer_atoms_move_out_from_slab_middle_A": [{"Pt": -0.23, "Ga": 0.16}, {"La": -0.25}]}, "structure": {"cell": {"a": 4.456, "c": 7.411}, "sites": [["La", "1a", 0, 0, 0], ["Y", "1b", 0, 0, 0.5], ["Pt", "2d", "1/3", "2/3", 0.2783], ["Ga", "2d", "1/3", "2/3", 0.7213]], "relaxed_in": "r²SCAN", "starting_structure": "a calculated one from the Alexandria database", "slab": {"atoms": 12, "thickness_A": 14.8, "surface_cell": {"a": 4.46, "b": 4.46, "gamma": 120.0}}}, "ground_state": {"method": "r²SCAN", "program": "dft", "energy_above_hull_meV_per_atom": 25, "magnetic_order": "none"}, "notes_on_the_results": {"notes": ["Another cut of this face gives 1.19 J/m²."]}, "run_times": {"this_property": ["The learned potential PET-OMat, first guess at the structure, which DFT may not use (6 atoms): 11 s on 4 vCPUs (AMD EPYC).", "The learned potential PET-OMat, screening and relaxations of candidate slabs, 3 runs (at most 112 atoms): from 34 s (1 face) to 4.9 min (12 faces) on 16 vCPUs, summing to 6.2 min.", "r²SCAN relaxation in a fixed cell, 5 runs (cell with vacuum): from 18 s (12 atoms, 81 k-points, 6 steps) to 2.4 min (48 atoms, 25 k-points, 7 steps) on 16 vCPUs (Intel Xeon), summing to 7.3 min.", "r²SCAN single point, 6 runs: from 33 s (12 atoms, 819 k-points) to 2.8 min (48 atoms, 56 k-points, cell with vacuum) on 16 vCPUs (Intel Xeon), summing to 7.6 min.", "r²SCAN single point, 4 runs: from 28 s (6 atoms, 1,521 k-points) to 2.3 min (6 atoms, 1,950 k-points) on 4 vCPUs (Intel Xeon), summing to 5.7 min.", "Together these used 6.0 vCPU-hours.", "These runs were for 5 cuts of its faces together."]}}